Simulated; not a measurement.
{"formula": "Ti3AlN", "space_group": "Pm-3m", "property": "dilute substitutional solute", "of": {"solute": "Si"}, "method": {"name": "r²SCAN supercell, relaxed in a fixed cell and corrected for its strain", "program": "dft", "known_error": "In pure non-magnetic metals, plain r²SCAN missed 22 measured heats of solution by 0.13 eV on average and up to 0.5, 32 changes of volume by 0.6 Å³ and up to 3.8, with transition metals' the worst, and 18 bindings with a vacancy by 0.07 eV and up to 0.2, and all three heats at saturation were 0.3 to 0.7 eV too high; no compound was checked."}, "notes": ["One atom of Si took the place of one of Al or N or Ti in a supercell of 60 atoms that repeats every 10.1 Å, and the atoms were relaxed in the fixed cell. Each of three unlike sites was calculated.", "Only the kinds of vacancy beside the solute were calculated, and the host's commonest may be another.", "The remaining notes are on the crystal's structure and ground state.", "A real form can lie above another if it is made at high pressure or temperature. DFT can also misrank two forms, as r²SCAN puts rutile above anatase, and hcp Co above bcc."], "values": {"replaces": "Al", "heat_of_solution_from_its_element_eV": -0.88, "chemical_potential_of_the_replaced_atom_for_that_heat_from_its_element_eV": -0.78, "heat_of_solution_at_saturation_eV": 1.05, "change_of_volume_Å3_per_solute_atom": -2.9, "strongest_binding_with_a_neighbouring_vacancy_that_is_not_rare_at_that_chemical_potential_eV": 0.2, "that_vacancy_is_of": "Ti"}, "structure": {"cell": {"a": 4.111}, "sites": [["Ti", "3c", 0, 0.5, 0.5], ["Al", "1a", 0, 0, 0], ["N", "1b", 0.5, 0.5, 0.5]], "relaxed_in": "r²SCAN", "starting_structure": "a calculated one from the Materials Project"}, "ground_state": {"method": "r²SCAN", "program": "dft", "energy_above_hull_meV_per_atom": 54, "magnetic_order": "none"}, "notes_on_the_results": {"notes": ["Its heat of solution on Al is −0.88 eV, counted from Si (space group Fd-3m), so dissolving it gives off heat. By these energies the host lies above a mixture of other phases, and so can't grow in equilibrium. The conditions that those would set stand in for its growth, with a chemical potential, counted from the element at 0 K, of −0.78 eV for Al. The heat would be 1.66 eV on N and 1.85 eV on Ti. At saturation the heat on Al is 1.05 eV, with chemical potentials, counted from the elements at 0 K, of −1.93 eV for Si and −0.78 eV for Al, in equilibrium with solid Ti₂N from the Materials Project, solid Ti₆Al₂N (structure by analogy), solid Ti₂AlN from the Materials Project and solid Ti₃SiN from Alexandria. That heat depends on how stable solid Ti₆Al₂N and solid Ti₃SiN really are, for which only a predicted structure was used. The higher the heat at saturation, the less dissolves. The host lies 28 meV per atom above its competing phases of other formulas, and is taken as level with them for the chemical potentials, which is a convention: setting them by the host and some of those phases could move a heat by many times that much.", "With the Si on Al, relaxing moves the nearest atoms: 12 Ti by between 0.20 Å inwards and 0.14 Å outwards. The Si stays on the site, and as nearest neighbours has 12 Ti at 2.71 to 3.05 Å. By the cell's stress and the host's bulk modulus, each atom of Si would shrink the crystal by 2.9 Å³, or 21% of a mean atom's volume. The solute is set against the supercell relaxed without it, which lies 0.04 eV under the undistorted crystal. This state has no moments, and no run started with one on the solute.", "On N the Si would change the volume by +21.7 Å³, and has 6 Ti at 2.26 to 2.31 Å. On Ti it would change the volume by −4.0 Å³, and has 2 N at 2.01 Å.", "Its binding energy with a vacancy of Ti at 2.91 Å is 0.20 eV, so they attract. There the Si, which is on Al, moves 0.12 Å away from the empty site. With other neighbours it is 0.07 eV for Al at 4.11 Å. Each is counted from the solute and the vacancy in cells of their own, with every cell corrected for its strain. A lone vacancy takes 1.45 eV on Ti and 1.92 eV on Al, in the growth for which the heat of solution is given. A kind that takes over 0.3 eV more than the cheapest is rare, and its binding doesn't count. Each cell is also set against the host as that relaxes once the cell's defects are undone. Against the undistorted host, the binding of 0.20 eV would be 0.16 eV.", "No site between the atoms was calculated. Each cell was relaxed again after the Si, or a lone vacancy's neighbour, had been pushed 0.3 Å off its place, so that no symmetry could hold it. That lowered the cell's energy by 0.08 eV for the lone Si on Al and 0.09 eV for the lone Si on N, and the results above are for those forms. A lower form may still have been missed. Zero-point motion and the entropy of vibrations are left out.", "The remaining notes are on the crystal's structure and ground state.", "The crystal lies 54 meV per atom above another structure of this formula, one built by analogy with a form of Hf₃AlN, in space group Cmcm."]}, "run_times": {"this_property": ["Choice of a supercell: 2 s on 16 vCPUs (Intel Xeon).", "r²SCAN single point (5 atoms, 2,304 k-points): 21 s on 4 vCPUs (Intel Xeon 6975P-C).", "r²SCAN single point, 2 runs (5 atoms, 2,304 k-points): 23 to 24 s each on 4 vCPUs (AMD EPYC).", "r²SCAN single point, 25 runs: from 54 s (59 atoms, 3×3×3 k-mesh, spin-polarised) to 4.1 min (59 atoms, 192 k-points) on 16 vCPUs, summing to 60 min.", "r²SCAN relaxation in a fixed cell, 23 runs (3×3×3 k-mesh): from 25 s (60 atoms, 4 steps) to 2.2 min (59 atoms, 9 steps) on 16 vCPUs (AMD EPYC), summing to 26 min.", "Together these used 23 vCPU-hours.", "Its runs, timed or not, include those on the perfect crystal, but not any shared ones behind its elements' energies and its competing phases."]}}